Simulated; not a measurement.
{"formula": "TlGa3I4", "space_group": "Cmmm", "property": "band gap", "method": {"name": "HSE06, without phonons or spin–orbit coupling, but for the values that name the coupling", "program": "dft", "known_error": "In our tests on ten halides of Tl or Pb, HSE06 without spin–orbit coupling missed the measured gap by 0.3 eV on average, either way."}, "notes": ["The change that spin–orbit coupling makes to the gap is from HSE06 made self-consistent with it.", "In our tests on five halides of Tl or Pb, HSE06's gap with the coupling was 0.4 to 1.0 eV narrower than the measured one.", "Coordinates of k are in the reciprocal axes of the conventional cell."], "values": {"band_gap_eV": 1.85, "gap_type": "direct", "valence_top_at": "zone-boundary point k = (0, 1, 0.5)", "conduction_bottom_at": "zone-boundary point k = (0, 1, 0.5)", "least_direct_gap_eV": 1.85, "band_gap_with_spin_orbit_eV": 1.69, "least_direct_gap_with_spin_orbit_eV": 1.69}, "structure": {"cell": {"a": 9.4, "b": 13.246, "c": 4.665}, "sites": [["Tl", "2a", 0, 0, 0], ["Ga", "2b", 0.5, 0, 0], ["Ga", "4f", 0.25, 0.25, 0.5], ["I", "4h", 0.264, 0, 0.5], ["I", "4i", 0, 0.2568, 0]], "relaxed_in": "r²SCAN+rVV10", "starting_structure": "a calculated one from the Alexandria database"}, "ground_state": {"method": "r²SCAN+rVV10", "program": "dft", "energy_above_hull_meV_per_atom": 126, "band_gap_eV": 1.53, "band_gap_with_spin_orbit_eV": 1.38, "magnetic_order": "none"}, "run_times": {"this_property": ["HSE06 single point with band energies, 2 runs (8 atoms, bands at 1 k-point): 8 s (45 k-points) and 9 s (12 k-points) on 16 vCPUs.", "HSE06+SOC single point with band energies (8 atoms, 12 k-points, bands at 1 k-point): 44 s on 16 vCPUs (Intel Xeon).", "Together these used 16 vCPU-minutes."]}}